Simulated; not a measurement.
{"material": "amorphous SiO₂/largely crystalline HfO₂ with an oxide layer of 75% Y and 25% Mg", "family": "dipole layers between amorphous silica and largely crystalline hafnia", "design": {"dopant": "Mg", "codopant": "Y", "share": 75}, "added_cations_1e14_per_cm2": {"Mg": 1.81, "Y": 5.44}, "method": "Learned potentials made this structure. NEP89 quenched the two films, and PET-MAD relaxed them, and then, with every mass set to 25 u, melted the middle of the stack at 5000 K, held it at 3200 K for 4.5 ps, cooled it to 1400 K in 9 ps and then to 100 K, and relaxed it. r²SCAN at 500 eV (PAW, Γ point, dipole correction) then relaxed it for up to 12 steps, towards 0.12 eV/Å. Atoms tagged 0 stayed where the potentials put them, and those tagged 2 moved as one body. The undoped stacks' and crystalline oxides' values were calculated beforehand in the DFT code, with the same PAW files. A threshold shift is the vacuum step of a blank, which is the same stack with a layer of HfO₂, less this stack's.", "check_against_measurements": "This method missed its check: for six elements, differences between mean shifts were 0.32 V off, where 0.25 was allowed and predicting no change gives 0.44. That supports a large change's direction, and not its size. The other quantities are unchecked. Measured with Y alone, in other stacks: −0.14 V for 0.1 nm of its oxide, and −0.22 V for 0.7 nm (Zheng et al., IEEE Transactions on Electron Devices, 2022).", "limits": "There is no silicon channel, gate metal or fixed charge, and the layer was put at the interface by hand. The potentials have no explicit long-range electrostatics. PET-MAD's energies favour large dipoles more than r²SCAN's do, so it probably exaggerates differences between layers. The slab's free faces can set its gap. The melt's height is fixed by an assumed volume for each oxide, which the added thickness mostly repeats.", "note": "This is one small glass. Its step scatters from glass to glass by 0.6 to 1.2 V, depending on the layer, so only the mean of many is a prediction. A state's shares are as the DFT code divides it among the atoms, and another division would give other shares.", "zero_of_the_shifts": "The blank only adds HfO₂ to HfO₂, which should shift nothing, yet its vacuum step lies 0.26 ± 0.05 V from that of the stack with no layer, for an unknown cause. So the zero of these shifts is unsure by about that much, and those from the blank were mostly more negative than the measured ones.", "threshold_shift_of_all_cells_V": {"mean": -0.417, "standard_error": 0.074, "cells": 127, "mean_from_the_stack_with_no_layer": -0.151}, "r2SCAN": {"vacuum_step_hafnia_less_silica_eV": -0.902, "slab_gap_eV": 4.178, "highest_filled_state_shares": {"O": 0.96, "Si": 0.0, "Hf": 0.04, "Mg": 0.0, "Y": 0.0}, "lowest_empty_state_shares": {"O": 0.39, "Si": 0.0, "Hf": 0.6, "Mg": 0.0, "Y": 0.0}, "threshold_shift_V": -0.788, "largest_force_left_eV_per_angstrom": 0.086, "dopants": {"Mg": {"effective_coordination_number": 4.62, "oxygen_bond_angstrom": 2.023, "share_of_its_oxygens_on_Si": 0.3, "share_of_its_oxygens_on_Hf": 0.6}, "Y": {"effective_coordination_number": 5.31, "oxygen_bond_angstrom": 2.295, "share_of_its_oxygens_on_Si": 0.28, "share_of_its_oxygens_on_Hf": 0.72}}, "Si_O_Si_bridges": 44, "oxygens_on_one_Si": 8, "O_O_bonds": 0}, "structure_from_the_learned_potentials": {"cell_angstrom": [10.5, 10.5, 29.0], "elements": "O O O O O O O O O Si O O Si Si O Si Si Si O O O O O O O Si O O O O O Si O O O O O O O O O O Si Si Si O Si O O O Si O O O Si Si O O Si Si Si O Si O Si Si O O Si O Si Si O Hf O O O O O O O Hf Hf O O O Hf Hf O Hf O O O Hf Hf O Hf O O O Hf O O O O O O Hf O O O O Hf O O Hf O Hf Hf O O O O Hf O Hf O O O O O Hf O Hf Hf O Hf Hf O Hf O Hf O O Mg O O O Y Y O O Y Y O O Y O O O Y O Mg", "tags": "1001000100101011101011011101100011011110001100100000001011101111101100002221211212211121211222111111121212112122211111221221121112222212212221221111111111111111111", "positions_angstrom": [[4.375, 2.984, 8.902], [7.977, 2.748, 7.015], [0.426, 9.484, 7.598], [2.086, 6.067, 12.881], [2.584, 2.646, 5.888], [4.185, 0.449, 6.349], [9.515, 9.741, 5.411], [1.728, 5.76, 10.096], [2.039, 4.202, 7.914], [7.746, 1.691, 8.211], [2.48, 9.099, 9.538], [6.371, 1.012, 7.754], [3.264, 1.818, 9.255], [0.568, 9.525, 5.971], [8.687, 7.261, 12.654], [5.086, 4.396, 9.4], [1.231, 6.297, 11.54], [9.56, 9.828, 8.385], [6.258, 10.349, 11.719], [1.297, 8.131, 5.474], [8.533, 6.269, 10.194], [4.132, 0.554, 9.796], [8.597, 4.931, 5.774], [5.556, 5.007, 13.382], [7.431, 1.764, 9.888], [1.951, 1.563, 11.91], [0.085, 3.268, 6.386], [6.395, 2.52, 12.225], [5.88, 7.828, 12.996], [8.351, 9.051, 7.63], [9.152, 0.88, 8.215], [5.559, 10.349, 7.007], [3.255, 1.454, 12.925], [10.355, 5.435, 11.921], [2.138, 6.81, 7.649], [2.353, 2.296, 10.509], [10.154, 9.477, 9.874], [8.534, 0.928, 12.271], [0.819, 2.341, 12.718], [9.245, 4.48, 8.358], [2.243, 1.184, 8.04], [7.773, 6.522, 7.725], [8.787, 5.977, 11.774], [5.284, 9.09, 12.076], [9.147, 3.828, 6.849], [1.614, 5.299, 5.591], [6.255, 4.138, 12.177], [8.038, 7.598, 5.388], [1.598, 0.23, 5.638], [6.657, 4.666, 8.984], [1.607, 3.85, 6.396], [4.051, 5.562, 8.908], [10.165, 6.702, 6.754], [6.602, 9.758, 5.867], [7.189, 1.262, 11.482], [1.216, 6.734, 6.314], [3.958, 9.464, 12.99], [4.162, 6.656, 14.91], [4.101, 9.458, 9.483], [2.69, 1.112, 6.471], [5.532, 6.504, 14.023], [2.482, 0.665, 18.167], [1.157, 9.274, 10.524], [4.745, 8.535, 10.662], [3.949, 0.348, 13.892], [8.066, 5.465, 8.905], [5.183, 4.445, 11.002], [1.409, 0.033, 11.552], [8.619, 6.443, 6.352], [5.19, 9.317, 8.239], [2.451, 5.576, 8.662], [8.099, 9.102, 6.018], [5.513, 3.989, 21.795], [4.044, 7.489, 23.182], [2.748, 2.242, 23.557], [7.261, 5.72, 19.911], [5.19, 9.239, 23.608], [0.363, 2.481, 15.239], [9.346, 2.018, 19.18], [8.043, 3.99, 21.605], [6.697, 2.329, 19.918], [6.63, 5.739, 22.085], [1.379, 2.242, 22.082], [1.41, 2.3, 20.018], [0.067, 7.409, 18.221], [3.862, 3.55, 18.388], [1.38, 9.241, 22.08], [3.932, 5.246, 16.479], [10.441, 2.239, 23.609], [0.684, 0.585, 19.173], [7.622, 3.502, 17.777], [2.749, 9.244, 23.554], [2.747, 5.745, 23.556], [4.043, 0.489, 23.185], [8.342, 3.823, 19.624], [7.007, 0.892, 17.764], [2.152, 4.038, 19.275], [0.124, 0.745, 17.189], [0.295, 9.417, 14.618], [2.464, 5.813, 17.747], [6.757, 0.303, 15.835], [2.793, 7.491, 21.597], [1.351, 9.269, 19.901], [5.188, 5.738, 23.607], [3.901, 8.499, 18.735], [7.998, 5.742, 23.561], [2.731, 4.016, 15.404], [5.645, 2.645, 17.914], [0.263, 3.992, 21.795], [6.758, 9.214, 19.869], [0.264, 7.491, 21.794], [10.442, 9.241, 23.608], [9.294, 7.49, 23.187], [5.37, 6.303, 17.607], [4.664, 1.291, 16.864], [5.857, 8.044, 18.362], [8.312, 1.625, 15.485], [2.014, 7.576, 18.942], [4.042, 3.988, 23.185], [8.044, 0.491, 21.603], [9.385, 4.566, 16.149], [8.0, 2.243, 23.562], [8.045, 7.49, 21.603], [9.513, 2.63, 16.785], [1.573, 5.834, 20.019], [6.631, 2.241, 22.087], [9.398, 9.779, 19.014], [5.561, 4.008, 16.407], [0.812, 6.351, 15.343], [2.793, 0.491, 21.599], [5.515, 0.491, 21.795], [9.296, 0.489, 23.186], [0.265, 0.491, 21.791], [1.379, 5.742, 22.081], [8.864, 7.067, 19.503], [5.19, 2.24, 23.612], [6.631, 9.24, 22.085], [7.871, 0.441, 19.486], [5.517, 7.49, 21.794], [9.293, 3.99, 23.189], [7.999, 9.243, 23.56], [3.578, 9.876, 17.17], [2.791, 3.991, 21.601], [10.441, 5.741, 23.61], [0.374, 5.57, 17.166], [7.858, 7.446, 17.858], [7.773, 4.728, 12.084], [2.02, 8.586, 16.888], [2.237, 2.128, 16.394], [9.929, 0.882, 13.868], [5.478, 0.575, 14.332], [0.948, 3.517, 17.713], [10.087, 9.1, 16.695], [1.896, 7.901, 14.459], [3.005, 0.054, 15.202], [6.847, 6.62, 14.959], [7.36, 5.444, 16.711], [5.569, 9.235, 16.81], [8.094, 9.406, 15.408], [1.046, 7.929, 11.45], [0.908, 4.483, 14.173], [9.586, 5.244, 19.012], [7.83, 8.062, 14.059]]}, "structure_after_r2SCAN": {"cell_angstrom": [10.5, 10.5, 29.0], "elements": "O O O O O O O O O Si O O Si Si O Si Si Si O O O O O O O Si O O O O O Si O O O O O O O O O O Si Si Si O Si O O O Si O O O Si Si O O Si Si Si O Si O Si Si O O Si O Si Si O Hf O O O O O O O Hf Hf O O O Hf Hf O Hf O O O Hf Hf O Hf O O O Hf O O O O O O Hf O O O O Hf O O Hf O Hf Hf O O O O Hf O Hf O O O O O Hf O Hf Hf O Hf Hf O Hf O Hf O O Mg O O O Y Y O O Y Y O O Y O O O Y O Mg", "tags": "1001000100101011101011011101100011011110001100100000001011101111101100002221211212211121211222111111121212112122211111221221121112222212212221221111111111111111111", "positions_angstrom": [[4.417, 2.992, 8.84], [7.977, 2.748, 7.015], [0.426, 9.484, 7.598], [2.158, 6.182, 12.823], [2.584, 2.646, 5.888], [4.185, 0.449, 6.349], [9.515, 9.741, 5.411], [1.717, 5.796, 10.075], [2.039, 4.202, 7.914], [7.746, 1.691, 8.211], [2.456, 9.134, 9.447], [6.371, 1.012, 7.754], [3.282, 1.859, 9.204], [0.568, 9.525, 5.971], [8.748, 7.395, 12.541], [5.09, 4.4, 9.384], [1.276, 6.388, 11.51], [9.56, 9.828, 8.385], [6.228, 10.467, 11.565], [1.297, 8.131, 5.474], [8.584, 6.307, 10.146], [4.111, 0.582, 9.764], [8.597, 4.931, 5.774], [5.612, 5.183, 13.301], [7.433, 1.868, 9.85], [1.946, 1.685, 11.78], [0.085, 3.268, 6.386], [6.459, 2.624, 12.202], [5.945, 7.991, 12.851], [8.351, 9.051, 7.63], [9.152, 0.88, 8.215], [5.559, 10.349, 7.007], [3.283, 1.607, 12.749], [10.395, 5.539, 11.918], [2.138, 6.81, 7.649], [2.361, 2.426, 10.395], [10.144, 9.484, 9.869], [8.523, 0.941, 12.189], [0.793, 2.451, 12.546], [9.245, 4.48, 8.358], [2.243, 1.184, 8.04], [7.773, 6.522, 7.725], [8.827, 6.066, 11.73], [5.28, 9.217, 11.967], [9.147, 3.828, 6.849], [1.614, 5.299, 5.591], [6.288, 4.238, 12.143], [8.038, 7.598, 5.388], [1.598, 0.23, 5.638], [6.657, 4.666, 8.984], [1.607, 3.85, 6.396], [4.051, 5.562, 8.908], [10.165, 6.702, 6.754], [6.602, 9.758, 5.867], [7.193, 1.355, 11.426], [1.216, 6.734, 6.314], [3.972, 9.598, 12.903], [4.259, 6.898, 14.767], [4.066, 9.49, 9.436], [2.69, 1.112, 6.471], [5.622, 6.697, 13.894], [2.575, 0.949, 17.948], [1.17, 9.343, 10.469], [4.692, 8.576, 10.619], [3.995, 0.533, 13.726], [8.066, 5.465, 8.905], [5.179, 4.465, 10.984], [1.457, 0.134, 11.43], [8.619, 6.443, 6.352], [5.19, 9.317, 8.239], [2.451, 5.576, 8.662], [8.099, 9.102, 6.018], [5.595, 4.302, 21.52], [4.126, 7.802, 22.907], [2.83, 2.555, 23.282], [7.361, 6.048, 19.643], [5.272, 9.552, 23.333], [0.47, 2.688, 15.056], [9.45, 2.306, 18.969], [8.125, 4.303, 21.33], [6.798, 2.641, 19.648], [6.712, 6.052, 21.811], [1.461, 2.555, 21.807], [1.521, 2.603, 19.76], [0.191, 7.707, 18.04], [3.98, 3.832, 18.109], [1.463, 9.554, 21.805], [4.06, 5.462, 16.304], [10.524, 2.552, 23.334], [0.79, 0.873, 18.957], [7.765, 3.764, 17.524], [2.831, 9.557, 23.28], [2.829, 6.058, 23.281], [4.126, 0.802, 22.91], [8.468, 4.116, 19.367], [7.151, 1.182, 17.502], [2.28, 4.334, 19.035], [0.197, 1.002, 16.984], [0.418, 9.638, 14.453], [2.613, 6.095, 17.567], [6.853, 0.565, 15.596], [2.876, 7.804, 21.323], [1.468, 9.566, 19.657], [5.27, 6.051, 23.333], [4.038, 8.783, 18.539], [8.08, 6.055, 23.286], [2.802, 4.291, 15.249], [5.767, 2.917, 17.664], [0.345, 4.304, 21.521], [6.857, 9.51, 19.604], [0.346, 7.804, 21.52], [10.524, 9.554, 23.333], [9.376, 7.803, 22.913], [5.512, 6.548, 17.396], [4.784, 1.548, 16.644], [5.972, 8.299, 18.124], [8.392, 1.905, 15.246], [2.146, 7.86, 18.732], [4.124, 4.301, 22.911], [8.126, 0.804, 21.328], [9.54, 4.79, 15.838], [8.082, 2.555, 23.288], [8.127, 7.802, 21.328], [9.6, 2.868, 16.561], [1.602, 6.106, 19.759], [6.713, 2.554, 21.813], [9.496, 10.034, 18.824], [5.719, 4.263, 16.164], [0.853, 6.672, 15.234], [2.875, 0.804, 21.324], [5.598, 0.804, 21.52], [9.378, 0.802, 22.911], [0.347, 0.804, 21.516], [1.461, 6.055, 21.807], [8.962, 7.414, 19.25], [5.272, 2.552, 23.337], [6.714, 9.553, 21.81], [7.978, 0.726, 19.232], [5.6, 7.802, 21.519], [9.376, 4.303, 22.914], [8.081, 9.556, 23.285], [3.694, 10.153, 16.994], [2.873, 4.304, 21.326], [10.523, 6.054, 23.335], [0.465, 5.84, 17.018], [7.996, 7.793, 17.582], [7.813, 4.82, 12.045], [2.154, 8.844, 16.717], [2.334, 2.385, 16.187], [9.977, 1.049, 13.734], [5.533, 0.762, 14.117], [1.045, 3.813, 17.498], [10.19, 9.327, 16.5], [2.009, 8.135, 14.31], [3.074, 0.295, 15.048], [6.951, 6.857, 14.794], [7.528, 5.72, 16.524], [5.685, 9.503, 16.588], [8.21, 9.696, 15.168], [1.107, 8.018, 11.422], [0.874, 4.744, 14.137], [9.605, 5.563, 18.634], [7.878, 8.32, 13.857]]}, "run_times": ["melt and quench of 2 cells with the learned potential PET-MAD, 64 runs (163 atoms): 2,088 to 6,359 s each on 4 vCPUs (AMD EPYC, Intel Xeon).", "r²SCAN relaxation, 127 runs (163 atoms): 118 to 863 s each on 16 vCPUs (AMD EPYC, Intel Xeon).", "HSE06 single point, 4 runs (163 atoms): 732 to 803 s each on 16 vCPUs (AMD EPYC, Intel Xeon)."]}